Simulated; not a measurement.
{"formula": "TlCuHfSe3", "space_group": "Cmcm", "property": "refractive index and optical absorption", "method": {"name": "r²SCAN by independent particles, moved to HSE06's gap, without excitons, local fields, phonons or spin–orbit coupling", "program": "dft", "known_error": "In our tests on 54 crystals with direct gaps over 1.2 eV, it missed the refractive index measured below the gap by 3% on average, while Abbe numbers were about a quarter too high, and absorption near the edge was often only half the measured."}, "notes": ["If p, d or f levels of Tl form a band edge, spin–orbit coupling mixes them, which can brighten a weak or forbidden transition, though not one that parity forbids, and can shrink the spread between polarisations.", "The onsets share the error of HSE06's gap. In our tests on nine compounds of Cu with an early transition metal, HSE06 was usually too wide, by 0.3 eV on average, and in two such oxides of Ag it was within 0.25.", "The remaining notes are on the crystal's structure and ground state.", "r²SCAN puts Cu's and Ag's filled d levels too high, so such a compound's gap is typically 0.6 to 1.1 eV too narrow, and can close."], "caution": "Some of these results are doubtful; see the notes after them.", "values": {"refractive_index_at_long_wavelengths": 3.1, "electronic_permittivity": 9.64, "refractive_index_at_589_nm": 3.51, "refractive_index_at_589_nm_by_polarisation": {"along a": 3.42, "along b": 3.26, "along c": 3.83}, "birefringence_at_long_wavelengths": 0.276, "birefringence_at_589_nm": 0.576, "abbe_number": null, "onset_of_direct_absorption_at_1_per_μm_eV": 1.36, "onset_above_band_gap_eV": 0.1, "onset_of_direct_absorption_at_10_per_μm_eV": 2.5, "direct_absorption_at_589_nm_per_μm": 5.2, "efficiency_of_an_ideal_solar_cell_0.5_μm_thick_by_direct_absorption_percent": 29.6}, "structure": {"cell": {"a": 3.848, "b": 14.698, "c": 10.142}, "sites": [["Tl", "4c", 0, 0.2516, 0.25], ["Cu", "4c", 0, 0.5375, 0.25], ["Hf", "4a", 0, 0, 0], ["Se", "4c", 0, 0.9355, 0.25], ["Se", "8f", 0, 0.3758, 0.549]], "relaxed_in": "r²SCAN", "starting_structure": "a calculated one from the Materials Project"}, "ground_state": {"method": "r²SCAN", "program": "dft", "energy_above_hull_meV_per_atom": 0, "magnetic_order": "none"}, "notes_on_the_results": {"notes": ["Every transition is moved up by 0.55 eV, which makes the least direct gap 1.29 eV, as in HSE06. The band gap in HSE06 is 1.25 eV, and without phonons nothing is absorbed between the two.", "The transition across r²SCAN's least direct gap, at Γ, is forbidden or nearly so: its Kane energy 2|p|²/m is under 0.01 eV. The first transition at that point whose mean Kane energy is 1 eV or more lies 1.02 eV higher.", "Some polarisation reaches 1 per μm at 1.33 eV, and at 1.79 eV all of them do, a spread of 0.46 eV. By axis, it is first reached at 1.33 eV along a, 1.79 eV along b and 1.75 eV along c.", "Up to 8 eV, the mean ε₂, smoothed, has peaks of 16 at 3.2 eV and 10 at 5.3 eV.", "Light of 589 nm lies above the direct gap, so the index there is the real part of a complex one, which we haven't tested and which can change fast with the wavelength. The mean index rises by 0.5042 from 656 to 486 nm, for an Abbe number of 5.0, which doesn't count, since the crystal absorbs at or near those wavelengths.", "Sunlight (AM1.5G) offers 37.4 mA/cm² above the band gap of 1.25 eV, of which a film 500 nm thick on a mirror, with no reflection at its front, absorbs 33.7. With only the radiative loss of a perfect absorber with that gap, a film's efficiency would be 29.6%.", "Spin–orbit coupling, which is left out, narrows the least direct gap by 0.05 eV, and may move the onsets by as much."]}, "run_times": {"this_property": ["HSE06 single point with band energies (12 atoms, 81 k-points, bands at 6 k-points): 48 s on 16 vCPUs (AMD EPYC).", "r²SCAN single point with independent-particle optics, 2 runs (12 atoms, 120 k-points): 69 s (1 k-point for the optics, 29 empty bands) and 32 min (64 empty bands) on 4 vCPUs (Intel Xeon).", "Together these used 2.5 vCPU-hours."]}}